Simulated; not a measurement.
{"reaction": "AsCl2(OH) → AsCl2 + OH", "what": "Loss of OH from dichloro(hydroxy)arsine as a radical, in the gas", "ligands": {"OH": "hydroxo"}, "about": "Each species is calculated as one uncharged molecule in vacuum, in its lowest form found, whatever its form in a real solid, liquid or vapour. Molecules are chosen to fill series, and some have never been made.", "series": ["Loss of OH from MCl2(OH) as a radical, in the gas", "Loss of X from AsCl2X as a radical, in the gas", "Loss of OH from As(OH)Z2 as a radical, in the gas"], "method": {"program": "The DFT code, in Gaussian basis sets, with all electrons and scalar relativity (X2C).", "structures": "Shapes, conformers and spins were searched with the learned potential OrbMol-v2. The lowest few of each spin were then relaxed in PBE0-D3(BJ), which also gave the harmonic vibrations. That used x2c-TZVPPall on C and H, and the energies' basis on other atoms.", "energies": "Single points on those structures, each with a search for lower electronic states, in x2c-TZVPPall (quadruple zeta from K on) with added diffuse functions, and with no counterpoise correction. Open shells are unrestricted, and so is a singlet where that lowers it. Each species has the spin that is lowest in ωB97M-V, which is the main method. ωB97M(2) is a double hybrid.", "CCSD(T)": "On restricted Hartree–Fock orbitals, in x2c-TZVPPall, plus MP2's change on going to x2c-QZVPPall with added diffuse functions. Hf to Hg instead have cc-pwCVTZ-PP and cc-pwCVQZ-PP, with core potentials. The valence is correlated, with any shells just under it, and the rest is frozen. It isn't extrapolated to a complete basis.", "thermal_terms": "An ideal gas at 1 bar, of rigid rotors with PBE0-D3(BJ)'s unscaled harmonic vibrations. The entropy of modes under about 100 cm⁻¹ is damped by Grimme's formula. Only one conformer counts, so entropies and free energies of floppy molecules are rough. All the methods share these terms, and the spin–orbit shift.", "charges_and_bond_orders": "Intrinsic charges and spin populations come from the DFT code's own form of intrinsic atomic orbitals, and bond orders are Wiberg–Mayer indices in similar orbitals.", "spin_orbit_coupling": "Only degenerate radicals' first-order lowering is counted, from their PBE0 orbitals, or for a free atom from the DFT code's built-in PBE atom."}, "check_against_measurements": "This reaction counts as unchecked, as the check had too few cases like it. On 36 measured main-group bond enthalpies (nearly all to H, halogens or alkyls, and none of them to Ga or In), ωB97M-V is off by a mean of 10 kJ/mol (3.1%), and passes the marks that were set beforehand.", "check_of_the_search": "Of 139 random reactions that were searched again, with 2.5 times the effort and other random starts, 0 of 263 species and 2 of 32 saddles came out over 4 kJ/mol lower. The largest fall in a barrier was 41 kJ/mol (13%). The reaction enthalpies moved by a mean of 0.1 kJ/mol (0.04%). That leaves out 1 whose repeat hadn't ended.", "products_less_reactants": {"enthalpy_at_298_K_kJ_per_mol": {"ωB97M-V": 353.0, "PBE0-D3(BJ)": 344.6, "r²SCAN-D4": 345.4, "ωB97M(2)": 361.0, "CCSD(T)": 350.7}, "agreement": "The 5 values agree on its sign. They span 16 kJ/mol, or 5% of ωB97M-V's.", "its_parts_kJ_per_mol": {"ωB97M-V electronic energy": 363.6, "spin–orbit shift": -0.8, "PBE0-D3(BJ) zero-point energy": -14.6, "heating to 298 K": 4.8}, "PBE0-D3(BJ)_entropy_at_298_K_J_per_mol_K": 153, "ωB97M-V_Gibbs_energy_at_1_bar_kJ_per_mol": {"298 K": 308, "500 K": 277, "700 K": 246}, "D3(BJ)_dispersion's_part_of_PBE0's_value_kJ_per_mol": 4.6}, "the_broken_bond_in_PBE0-D3(BJ)": {"ligand": "OH", "distances_Å": {"As–O": 1.752}, "bond_order": 0.89, "relaxed_force_constant_N_per_m": 390, "ligand's_intrinsic_charge_e": -0.37, "ligand's_Bader_charge_e": -0.57, "electronic_energy_to_part_the_unrelaxed_fragments_kJ_per_mol": 357, "their_relaxation_afterwards_kJ_per_mol": {"the rest": -2, "the ligand": 0}}, "ceilings_on_the_rate": {"method": "A rough ceiling, as no path was searched: the equilibrium constant, times the rate at which the two products would rejoin if every collision of hard spheres 5 Å across did so, and at most kT/h. A barrier to rejoining, a change of spin or the need to line up makes the real rate lower, perhaps by powers of ten. It's the forward rate alone, in the high-pressure limit, so a small molecule at a reactor's pressure can be far slower, and a surface far faster. The rates aren't checked against measurements, and an error of 10 kJ/mol changes one 8-fold at 300 °C. The methods share their entropies, whose error can be tenfold too, and isn't in the spread.", "200 °C": {"log10_of_the_rate_per_s": {"ωB97M-V": -21.0, "PBE0-D3(BJ)": -20.1, "r²SCAN-D4": -20.2, "ωB97M(2)": -21.9, "CCSD(T)": -20.7}, "spread_across_methods_in_powers_of_ten": 1.8, "in_ωB97M-V": {"set_by": "the products' parting", "ΔH_kJ_per_mol": 353, "log10_of_the_prefactor_of_exp(−ΔH/RT)_per_s": 17.9}}, "300 °C": {"log10_of_the_rate_per_s": {"ωB97M-V": -14.2, "PBE0-D3(BJ)": -13.5, "r²SCAN-D4": -13.6, "ωB97M(2)": -15.0, "CCSD(T)": -14.0}, "spread_across_methods_in_powers_of_ten": 1.5, "in_ωB97M-V": {"set_by": "the products' parting", "ΔH_kJ_per_mol": 352, "log10_of_the_prefactor_of_exp(−ΔH/RT)_per_s": 17.8}}, "400 °C": {"log10_of_the_rate_per_s": {"ωB97M-V": -9.5, "PBE0-D3(BJ)": -8.9, "r²SCAN-D4": -8.9, "ωB97M(2)": -10.1, "CCSD(T)": -9.3}, "spread_across_methods_in_powers_of_ten": 1.3, "in_ωB97M-V": {"set_by": "the products' parting", "ΔH_kJ_per_mol": 351, "log10_of_the_prefactor_of_exp(−ΔH/RT)_per_s": 17.8}}}, "species": [{"species": "AsCl2(OH)", "name": "dichloro(hydroxy)arsine", "formula": "HAsCl2O", "spin": "singlet", "starts_relaxed": {"by the learned potential": 24, "by DFT, until clearly higher": 3}, "in_PBE0-D3(BJ)": {"bonds_to_the_centre": [{"ligand": "Cl", "count": 2, "distances_Å": {"As–Cl": 2.186}, "bond_order": 0.88, "relaxed_force_constant_N_per_m": 215, "ligand's_intrinsic_charge_e": -0.31}, {"ligand": "OH", "count": 1, "distances_Å": {"As–O": 1.752}, "bond_order": 0.89, "relaxed_force_constant_N_per_m": 390, "ligand's_intrinsic_charge_e": -0.37}], "angles_degrees": {"Cl–As–Cl": [98], "Cl–As–O": [100]}, "centre's_charge_e": {"intrinsic": 1.0, "Bader": 1.56}, "dipole_moment_D": 0.76, "highest_filled_level_eV": -8.7, "orbital_gap_eV": 7.14, "zero_point_energy_kJ_per_mol": 43.0, "entropy_at_298_K_J_per_mol_K": 331, "strongest_harmonic_infrared_bands_[cm⁻¹,km/mol]": [[319, 93], [381, 122], [709, 116], [965, 72], [3839, 85]], "atoms_Å": "As 0.000 0.000 0.000; Cl -1.016 -1.892 0.407; Cl -1.592 0.943 -1.164; O -0.246 0.802 1.538; H -1.162 0.782 1.838"}}, {"species": "AsCl2", "name": "arsenic dichloride", "formula": "AsCl2", "spin": "doublet", "⟨S²⟩_in_ωB97M-V": 0.753, "starts_relaxed": {"by the learned potential": 8, "by DFT, until clearly higher": 3}, "in_PBE0-D3(BJ)": {"bonds_to_the_centre": [{"ligand": "Cl", "count": 2, "distances_Å": {"As–Cl": 2.158}, "bond_order": 1.02, "relaxed_force_constant_N_per_m": 240, "ligand's_intrinsic_charge_e": -0.25}], "angles_degrees": {"Cl–As–Cl": [101]}, "centre's_charge_e": {"intrinsic": 0.51, "Bader": 0.94}, "centre's_intrinsic_spin_population": 0.87, "dipole_moment_D": 1.55, "highest_filled_level_eV": -6.62, "orbital_gap_eV": 3.27, "zero_point_energy_kJ_per_mol": 5.9, "entropy_at_298_K_J_per_mol_K": 300, "strongest_harmonic_infrared_bands_[cm⁻¹,km/mol]": [[161, 1], [402, 94], [425, 27]], "atoms_Å": "As 0.000 0.000 0.000; Cl -0.636 -0.340 2.035; Cl 1.791 -1.202 -0.069"}}, {"species": "OH", "name": "hydroxyl radical", "formula": "HO", "smiles": "[OH]", "spin": "doublet", "⟨S²⟩_in_ωB97M-V": 0.753}], "run_times": ["search over shapes, conformers and spins, with the learned potential OrbMol-v2, 3 runs (2 to 5 atoms): 11 to 18 s each on 4 vCPUs (AMD EPYC, Intel Xeon).", "PBE0-D3(BJ) relaxations and vibrations, in the DFT code, 3 runs (2 to 5 atoms): 5 to 169 s each on 4 vCPUs (AMD EPYC).", "single points in four functionals, with PBE0's charges and bond orders, in the DFT code, 3 runs (2 to 5 atoms): 8 to 60 s each on 4 vCPUs (AMD EPYC).", "CCSD(T) in a triple-zeta basis, and MP2 in a quadruple-zeta one, in the DFT code (5 atoms): 24 s on 8 vCPUs (AMD EPYC).", "CCSD(T) in a triple-zeta basis, and MP2 in a quadruple-zeta one, in the DFT code, 2 runs (2 to 3 atoms): 3 to 23 s each on 4 vCPUs (AMD EPYC).", "PBE0-D3(BJ) single points of the two unrelaxed fragments, in the DFT code (3 atoms): 7 s on 4 vCPUs (AMD EPYC)."]}